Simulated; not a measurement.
{"formula": "NaBa2O", "space_group": "Cmme", "property": "Bader charges", "method": {"name": "r²SCAN+rVV10, with Bader's analysis of the density", "program": "our DFT code", "known_error": "In our tests on over 100 crystals, our DFT code's and VASP's mean charges of an element differed by 0.01 e in the median, and by about 0.3 e at most, in perchlorates, where our DFT code's match a calculation with all the electrons."}, "notes": ["A Bader charge is not an oxidation state: in a salt it's usually smaller, and in an alloy it also counts how the atoms share the space.", "Our own script averages the atoms' charges, and gives any maximum of the density on a bond between two like atoms of a non-metal or metalloid to those atoms.", "Electrons between the atoms, as in an electride, count as an atom's unless the density has a maximum there."], "structure": {"cell": {"a": 6.554, "b": 15.294, "c": 7.083}, "sites": [["Na", "4g", 0, 0.25, 0.3226], ["Ba", "8m", 0, 0.0863, 0.811], ["O", "4a", 0.25, 0, 0]], "relaxed_in": "r²SCAN+rVV10", "starting_structure": "a calculated one from the Materials Project"}, "values": {"mean_charges_e": {"Na": -0.63, "Ba": 1.05, "O": -1.47}, "mean_basin_volumes_Å3": {"Na": 63.8, "Ba": 47.0, "O": 19.7}}, "ground_state": {"method": "r²SCAN+rVV10", "program": "our DFT code", "energy_above_hull_meV_per_atom": 0, "magnetic_order": "none"}, "run_times": {"this_property": ["Our DFT code, r²SCAN+rVV10 single point with Bader charges (8 atoms, 300 k-points): 8 s on 16 vCPUs (AMD EPYC)."]}}